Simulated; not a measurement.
{"formula": "EuTc2O8", "space_group": "P-3m1", "property": "relaxed structure and formation energy", "method": {"name": "r²SCAN+rVV10", "program": "dft", "known_error": "On layered crystals in our tests, it missed measured formation enthalpies by 0.08 eV per atom and volumes by 1.9% on average. Its competing phases and elements may have used any of our builds. Put on one zero, their energies agreed within 0.13 meV per atom in nine of ten, but about one magnetic run in fifty ended in another state."}, "notes": ["The hull is built from a list of measured and predicted phases of these elements, in the same method. Most of those were relaxed by a learned potential and then loosely by DFT, which in a few left the potential's cell as it was.", "In our tests the cohesive energies of 22 transition metals missed by 0.4 eV per atom on average, and a compound carries its elements' errors in proportion.", "The density takes Tc's mass number as 98.", "A label such as O1 counts that element's sites, in the structure's order.", "r²SCAN can make the volume of a compound of divalent Eu 5% too small.", "Technetium has no stable isotope, so this crystal is radioactive."], "caution": "Some of these results are doubtful; see the notes after them.", "values": {"formation_energy_eV_per_atom": -1.966, "energy_above_hull_meV_per_atom": 6, "cohesive_energy_eV_per_atom": 5.46, "band_gap_eV": 0.0, "states_at_fermi_level_per_eV_per_atom": 0.21, "unenhanced_sommerfeld_coefficient_mJ_per_K2_per_mol_of_atoms": 0.49, "density_g_per_cm3": 4.59, "volume_Å3_per_atom": 15.64, "magnetic_order": "ferromagnetic", "kind_of_order_is_decided_in_this_method": false, "net_moment_μB_per_formula_unit": 7.0, "dimensions_of_bonding": 2, "is_polar": false, "nearest_neighbours_Å": {"Tc–O": 1.69, "Eu–O": 2.38}, "neighbours": {"Eu": "6 O at 2.38 Å [EuO₆ octahedron, angles 85 to 95°]", "Tc": "4 O (1 at 1.69 and 3 at 1.73 Å) [TcO₄ tetrahedron]", "O1": "1 Tc at 1.69 Å", "O2": "1 Tc at 1.73 Å and 1 Eu at 2.38 Å"}, "shortest_distances_of_other_pairs_Å": {"Tc–Tc": 3.91}, "lowest_mixture_of_other_formulas": [{"formula": "EuTc3O12", "space_group": "P6_3/m", "share_of_atoms": 0.8, "formation_energy_eV_per_atom": -1.817, "structure_is_by_analogy": true}, {"formula": "Eu2Tc2O7", "space_group": "Fd-3m", "share_of_atoms": 0.15, "formation_energy_eV_per_atom": -2.52, "structure_is_by_analogy": true}, {"formula": "Eu3TcO7", "space_group": "Cmcm", "share_of_atoms": 0.05, "formation_energy_eV_per_atom": -2.808, "structure_is_by_analogy": true}], "energy_above_that_mixture_meV_per_atom": 6}, "structure": {"cell": {"a": 6.366, "c": 4.9}, "sites": [["Eu", "1a", 0, 0, 0], ["Tc", "2d", "1/3", "2/3", 0.3637], ["O", "2d", "1/3", "2/3", 0.7095], ["O", "6i", 0.1841, 0.8159, 0.2555]], "relaxed_in": "r²SCAN+rVV10", "before_relaxation": {"source": "a guess, made by putting other elements into another crystal's structure, and relaxing or resizing it with learned potentials", "space_group": "P-3m1", "cell": {"a": 6.177, "c": 6.429}, "sites": [["Eu", "1a", 0, 0, 0], ["Tc", "2d", "1/3", "2/3", 0.3063], ["O", "2d", "1/3", "2/3", 0.5687], ["O", "6i", 0.1818, 0.8182, 0.2147]]}}, "notes_on_the_results": {"notes": ["DFT reaches this structure both by itself and after a learned potential has taken the relaxation's first steps. No distortion of lower symmetry was looked for, except any that an order of spins or orbitals brings, so the crystal may be unstable against one.", "The states at the Fermi level are averaged over about 0.1 eV. Its bands overlap so little that this average may be what gives it most of them, so they and the Sommerfeld coefficient are only rough.", "The crystal's relaxation moved far from the starting structure.", "Through its 6 O, Eu shares corners with 6 Tc. Through its 4 O, Tc shares corners with 3 Eu.", "The strongest bonds, judged by their lengths, form layers, and the shortest contact between those is O–O at 3.14 Å.", "The formation energy is relative to distorted bcc Eu (antiferromagnetic in r²SCAN+rVV10), hcp Tc and O₂ molecules.", "The magnetic order is undecided, since the lowest states are too close to rank with confidence.", "It has no gap, as the valence and conduction bands overlap, by at least 0.11 eV. r²SCAN puts europium's filled 4f states too high, which often closes a gap, and then makes its magnetic order unreliable. In that functional the crystal's electrons nearly fill whole bands, so the real one may well be a semiconductor.", "r²SCAN+rVV10 can choose the wrong magnetic order in a metal."]}, "run_times": {"relaxation_and_ground_state": ["The learned potential PET-OMat, first guess at the structure, which DFT may not use (11 atoms): 9 s on 4 vCPUs (AMD EPYC).", "r²SCAN+rVV10 single point, 12 runs (11 atoms, spin-polarised): from 11 s (135 k-points, light settings) to 15 s (189 k-points, light settings) on 4 vCPUs (AMD EPYC), summing to 2.5 min.", "r²SCAN+rVV10 single point, 13 runs (spin-polarised, light settings): from 7 s (11 atoms, 288 k-points) to 41 s (44 atoms, 72 k-points) on 16 vCPUs (AMD EPYC), summing to 2.5 min.", "r²SCAN+rVV10 relaxation, 7 runs (11 atoms, spin-polarised): from 7 s (150 k-points, 2 steps) to 33 s (240 k-points, 10 steps) on 16 vCPUs (AMD EPYC), summing to 2.0 min.", "r²SCAN+rVV10 single point with band energies, 4 runs (11 atoms, 576 k-points, spin-polarised): from 12 s (bands at 17 k-points) to 29 s (bands at 563 k-points) on 16 vCPUs, summing to 82 s.", "Together these used 1.8 vCPU-hours."]}}